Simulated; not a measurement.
{"formula": "Y2Rh3CuSi4", "space_group": "P-4m2", "property": "orbital make-up of the electronic states", "method": {"name": "r²SCAN, with Löwdin's projections of the states", "program": "our DFT code", "known_error": "In our tests on 61 crystals, our DFT code and VASP agreed within 0.05 eV on a centre and 1 point on a share nine times in ten, but another choice of orbitals often changes a share by 10 to 60% of itself, and typically moves a centre by 0.1 eV, or by 0.3 for an early metal's d and 0.7 for a metal's p."}, "notes": ["Our DFT code projects the states on free atoms' orbitals, made orthogonal by Löwdin's method, and our own script averages over energy, so counts and shares are approximate.", "A shell's centre is the mean energy of the middle 80% of its filled states, over all its element's atoms, and its marks are the means around their 10% and 90% points. Its count includes its share of the bonds, so a formally empty shell has one too.", "Energies are from the Fermi level, and states are counted down to −12 eV, or −17 for Y 4d and Si 3p. A shell may have gaps between its marks, so its centre is a mean and needn't be a level. Weight in a distant band can pull a mark far out, and the centre too.", "Densities of states are of both spins, and are converged to about 5%, except beside narrow peaks and in dips. Those at the Fermi level are averaged over about 0.1 eV, so beside a steep edge they take in its tail.", "The rest of the states lies in shells that aren't named, such as most elements' outer s, or in no orbital, as between the atoms. Most metals' empty p shells aren't projected on, so their neighbours' counts and shares take in part of that weight.", "The d shell of Y is wide enough to take in part of the neighbours' states, so its weight in the filled states and at the Fermi level can be too high."], "values": {"filled_shells": {"Y 4d": {"electrons_per_atom": 2.1, "centre_eV": -2.66, "lower_mark_eV": -7.7, "upper_mark_eV": -0.3}, "Rh 4d": {"electrons_per_atom": 8.4, "centre_eV": -3.2, "lower_mark_eV": -5.4, "upper_mark_eV": -1.2}, "Cu 3d": {"electrons_per_atom": 9.7, "centre_eV": -3.62, "lower_mark_eV": -4.7, "upper_mark_eV": -2.5}, "Si 3p": {"electrons_per_atom": 2.9, "centre_eV": -3.64, "lower_mark_eV": -6.4, "upper_mark_eV": -0.6}}, "states_at_the_fermi_level_per_eV_per_atom": 0.51, "mean_states_per_eV_per_atom_in_ranges_from_the_fermi_level": {"−1.5 to 0 eV": 0.57, "−0.3 to 0 eV": 0.63, "0 to 0.3 eV": 0.45, "0 to 1.5 eV": 0.35}, "shares_at_the_fermi_level_percent": {"Rh 4d": 30, "Si 3p": 30, "Y 4d": 27, "Cu 3d": 3, "the rest": 10}, "states_at_the_fermi_level_per_eV_per_atom_of_its_element": {"Y 4d": 0.68, "Rh 4d": 0.52, "Cu 3d": 0.17, "Si 3p": 0.39}}, "structure": {"cell": {"a": 4.069, "c": 9.868}, "sites": [["Y", "2g", 0, 0.5, 0.2527], ["Rh", "1a", 0, 0, 0], ["Rh", "2g", 0, 0.5, 0.6274], ["Cu", "1b", 0.5, 0.5, 0], ["Si", "1c", 0.5, 0.5, 0.5], ["Si", "1d", 0, 0, 0.5], ["Si", "2g", 0, 0.5, 0.8675]], "relaxed_in": "r²SCAN", "starting_structure": "a calculated one from the Alexandria database"}, "ground_state": {"method": "r²SCAN", "program": "our DFT code", "energy_above_hull_meV_per_atom": 104, "magnetic_order": "none"}, "notes_on_the_results": {"notes": ["Within 1.5 eV of the Fermi level the density of states, per eV and atom and averaged over about 0.1 eV, is highest (0.73) at −0.30 eV. Within 1.5 eV of the Fermi level it is lowest (0.25) at +1.10 eV."]}, "run_times": {"this_property": ["Our DFT code, r²SCAN single point with density of states (10 atoms, 324 k-points, 1,792-point k-mesh for the density of states): 22 s on 16 vCPUs (AMD EPYC)."]}}